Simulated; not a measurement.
{"series": "Ions by the loss of X from Mg(SiH3)X, in the gas", "what_changes": "the ligand X", "about": "These values are gathered from the members' own records, and the series may have further members that aren't given here. A pair of members is compared in the methods that have both. The methods disagree on it if two put it in opposite orders, each by more than any stated margin, and it's otherwise too close to tell if one is within that margin. Signs are counted likewise. A percentage is null where the mean size is within the margin. Agreement between methods doesn't show that they're right.", "quantities": [{"quantity": "the threshold at 0 K of dissociative attachment, with the electron on what is lost, in eV", "methods_and_checks": ["A threshold is the least energy that an electron has to bring for the parts at rest, with no barrier or resonance calculated, and a negative one means that the step gives out energy. Single points in PySCF, in a triple-zeta basis with diffuse functions (quadruple zeta for CCSD(T)), on ωB97X-D3(BJ) structures, with a shared spin–orbit shift and, unless the value is vertical, zero-point energy. A member may never have been made. Each ion has the lowest form that any start reached. Other isomers weren't searched for, and may lie lower. Thresholds of attachment aren't checked against measurements."], "members": [{"member": "e⁻ + MgCp(SiH3) → Mg(SiH3) + Cp⁻ (X = Cp)", "ωB97M-V": 1.89, "PBE0-D3(BJ)": 1.78, "r²SCAN-D4": 1.81, "B2GP-PLYP-D3(BJ)": 1.81, "CCSD(T)": 1.94}, {"member": "e⁻ + Mg(SiH3)2 → Mg(SiH3) + SiH3⁻ (X = SiH3, silyl)", "ωB97M-V": 1.11, "PBE0-D3(BJ)": 1.09, "r²SCAN-D4": 1.04, "B2GP-PLYP-D3(BJ)": 1.19, "CCSD(T)": 1.17}, {"member": "e⁻ + Mg(SiH3)Cl → Mg(SiH3) + Cl⁻ (X = Cl)", "ωB97M-V": 1.32, "PBE0-D3(BJ)": 1.19, "r²SCAN-D4": 1.22, "B2GP-PLYP-D3(BJ)": 1.27, "CCSD(T)": 1.35}], "agreement": {"margin": 0.05, "all methods": {"on_each_member's_sign": {"agree": 3, "disagree": 0}, "on_each_pair's_order": {"agree": 3, "disagree": 0}}, "PBE0-D3(BJ) against ωB97M-V": {"on_each_member's_sign": {"agree": 3, "disagree": 0}, "on_each_pair's_order": {"agree": 3, "disagree": 0}, "mean_difference": -0.0867, "mean_absolute_difference_as_percent_of_the_mean_size": 6.0, "mean_absolute_difference_in_changes_between_members_as_percent_of_their_mean_size": 14.1}, "r²SCAN-D4 against ωB97M-V": {"on_each_member's_sign": {"agree": 3, "disagree": 0}, "on_each_pair's_order": {"agree": 3, "disagree": 0}, "mean_difference": -0.0833, "mean_absolute_difference_as_percent_of_the_mean_size": 5.8, "mean_absolute_difference_in_changes_between_members_as_percent_of_their_mean_size": 3.8}, "B2GP-PLYP-D3(BJ) against ωB97M-V": {"on_each_member's_sign": {"agree": 3, "disagree": 0}, "on_each_pair's_order": {"agree": 3, "disagree": 0}, "mean_difference": -0.0167, "mean_absolute_difference_as_percent_of_the_mean_size": 4.9, "mean_absolute_difference_in_changes_between_members_as_percent_of_their_mean_size": 20.5}, "CCSD(T) against ωB97M-V": {"on_each_member's_sign": {"agree": 3, "disagree": 0}, "on_each_pair's_order": {"agree": 3, "disagree": 0}, "mean_difference": 0.0467, "mean_absolute_difference_as_percent_of_the_mean_size": 3.2, "mean_absolute_difference_in_changes_between_members_as_percent_of_their_mean_size": 3.8}}}, {"quantity": "the threshold at 0 K of dissociative ionisation, in eV", "methods_and_checks": ["A threshold is the least energy that an electron has to bring for the parts at rest, with no barrier or resonance calculated, and a negative one means that the step gives out energy. Single points in PySCF, in a triple-zeta basis with diffuse functions (quadruple zeta for CCSD(T)), on ωB97X-D3(BJ) structures, with a shared spin–orbit shift and, unless the value is vertical, zero-point energy. A member may never have been made. Each ion has the lowest form that any start reached. Other isomers weren't searched for, and may lie lower. The check that follows covers only the members that are marked as within it. On 16 measured thresholds of dissociative ionisation (of halomethanes, three hydrides and three carbonyls), ωB97M-V is off by a mean of 0.25 eV (2.1%), which passes the limit of 3% that was set beforehand, as do its trends."], "members": [{"member": "e⁻ + MgCp(SiH3) → Mg(SiH3)⁺ + Cp + 2 e⁻ (X = Cp)", "ωB97M-V": 10.04, "PBE0-D3(BJ)": 10.07, "r²SCAN-D4": 10.11, "B2GP-PLYP-D3(BJ)": 10.08, "CCSD(T)": 10.2}, {"member": "e⁻ + Mg(SiH3)2 → Mg(SiH3)⁺ + SiH3 + 2 e⁻ (X = SiH3, silyl)", "ωB97M-V": 8.93, "PBE0-D3(BJ)": 8.96, "r²SCAN-D4": 8.92, "B2GP-PLYP-D3(BJ)": 8.86, "CCSD(T)": 8.99}, {"member": "e⁻ + Mg(SiH3)Cl → Mg(SiH3)⁺ + Cl + 2 e⁻ (X = Cl)", "ωB97M-V": 11.27, "PBE0-D3(BJ)": 11.27, "r²SCAN-D4": 11.41, "B2GP-PLYP-D3(BJ)": 11.21, "CCSD(T)": 11.33}], "agreement": {"margin": 0.05, "all methods": {"on_each_member's_sign": {"agree": 3, "disagree": 0}, "on_each_pair's_order": {"agree": 3, "disagree": 0}}, "PBE0-D3(BJ) against ωB97M-V": {"on_each_member's_sign": {"agree": 3, "disagree": 0}, "on_each_pair's_order": {"agree": 3, "disagree": 0}, "mean_difference": 0.02, "mean_absolute_difference_as_percent_of_the_mean_size": 0.2, "mean_absolute_difference_in_changes_between_members_as_percent_of_their_mean_size": 1.3}, "r²SCAN-D4 against ωB97M-V": {"on_each_member's_sign": {"agree": 3, "disagree": 0}, "on_each_pair's_order": {"agree": 3, "disagree": 0}, "mean_difference": 0.0667, "mean_absolute_difference_as_percent_of_the_mean_size": 0.7, "mean_absolute_difference_in_changes_between_members_as_percent_of_their_mean_size": 6.4}, "B2GP-PLYP-D3(BJ) against ωB97M-V": {"on_each_member's_sign": {"agree": 3, "disagree": 0}, "on_each_pair's_order": {"agree": 3, "disagree": 0}, "mean_difference": -0.03, "mean_absolute_difference_as_percent_of_the_mean_size": 0.6, "mean_absolute_difference_in_changes_between_members_as_percent_of_their_mean_size": 4.7}, "CCSD(T) against ωB97M-V": {"on_each_member's_sign": {"agree": 3, "disagree": 0}, "on_each_pair's_order": {"agree": 3, "disagree": 0}, "mean_difference": 0.0933, "mean_absolute_difference_as_percent_of_the_mean_size": 0.9, "mean_absolute_difference_in_changes_between_members_as_percent_of_their_mean_size": 4.3}}}, {"quantity": "the threshold at 0 K of dissociative attachment, with the electron on what remains, in eV", "methods_and_checks": ["A threshold is the least energy that an electron has to bring for the parts at rest, with no barrier or resonance calculated, and a negative one means that the step gives out energy. Single points in PySCF, in a triple-zeta basis with diffuse functions (quadruple zeta for CCSD(T)), on ωB97X-D3(BJ) structures, with a shared spin–orbit shift and, unless the value is vertical, zero-point energy. A member may never have been made. Each ion has the lowest form that any start reached. Other isomers weren't searched for, and may lie lower. Thresholds of attachment aren't checked against measurements."], "members": [{"member": "e⁻ + MgCp(SiH3) → Mg(SiH3)⁻ + Cp (X = Cp)", "ωB97M-V": 2.38, "PBE0-D3(BJ)": 2.32, "r²SCAN-D4": 2.38, "B2GP-PLYP-D3(BJ)": 2.51, "CCSD(T)": 2.44}, {"member": "e⁻ + Mg(SiH3)2 → Mg(SiH3)⁻ + SiH3 (X = SiH3, silyl)", "ωB97M-V": 1.27, "PBE0-D3(BJ)": 1.21, "r²SCAN-D4": 1.19, "B2GP-PLYP-D3(BJ)": 1.29, "CCSD(T)": 1.23}, {"member": "e⁻ + Mg(SiH3)Cl → Mg(SiH3)⁻ + Cl (X = Cl)", "ωB97M-V": 3.62, "PBE0-D3(BJ)": 3.52, "r²SCAN-D4": 3.68, "B2GP-PLYP-D3(BJ)": 3.63, "CCSD(T)": 3.56}], "agreement": {"margin": 0.05, "all methods": {"on_each_member's_sign": {"agree": 3, "disagree": 0}, "on_each_pair's_order": {"agree": 3, "disagree": 0}}, "PBE0-D3(BJ) against ωB97M-V": {"on_each_member's_sign": {"agree": 3, "disagree": 0}, "on_each_pair's_order": {"agree": 3, "disagree": 0}, "mean_difference": -0.0733, "mean_absolute_difference_as_percent_of_the_mean_size": 3.0, "mean_absolute_difference_in_changes_between_members_as_percent_of_their_mean_size": 1.7}, "r²SCAN-D4 against ωB97M-V": {"on_each_member's_sign": {"agree": 3, "disagree": 0}, "on_each_pair's_order": {"agree": 3, "disagree": 0}, "mean_difference": -0.00667, "mean_absolute_difference_as_percent_of_the_mean_size": 1.9, "mean_absolute_difference_in_changes_between_members_as_percent_of_their_mean_size": 6.0}, "B2GP-PLYP-D3(BJ) against ωB97M-V": {"on_each_member's_sign": {"agree": 3, "disagree": 0}, "on_each_pair's_order": {"agree": 3, "disagree": 0}, "mean_difference": 0.0533, "mean_absolute_difference_as_percent_of_the_mean_size": 2.2, "mean_absolute_difference_in_changes_between_members_as_percent_of_their_mean_size": 5.1}, "CCSD(T) against ωB97M-V": {"on_each_member's_sign": {"agree": 3, "disagree": 0}, "on_each_pair's_order": {"agree": 3, "disagree": 0}, "mean_difference": -0.0133, "mean_absolute_difference_as_percent_of_the_mean_size": 2.2, "mean_absolute_difference_in_changes_between_members_as_percent_of_their_mean_size": 5.1}}}]}